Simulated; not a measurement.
{"formula": "Ag3SbSe4", "space_group": "Pmn2_1", "property": "spin–orbit splittings at the band edges", "method": {"name": "r²SCAN with spin–orbit coupling", "program": "dft", "known_error": "In our tests on 11 semiconductors with no atom heavier than tellurium, r²SCAN's split-off energies were typically 5% under the measured ones (in Carrier and Wei, arXiv:cond-mat/0403409), while its gaps are usually too narrow, and its spin splittings have had only one test against measurement (Sakano et al., arXiv:1205.3005)."}, "notes": ["The bands, and so the gap, were made self-consistent with spin–orbit coupling, with no atom moved.", "Coordinates of k are in the reciprocal axes of the conventional cell.", "The remaining notes are on the crystal's structure and ground state.", "r²SCAN+rVV10 puts Cu's and Ag's filled d levels too high, so such a compound's gap is typically 0.6 to 1.1 eV too narrow, and can close."], "caution": "Some of these results are doubtful; see the notes after them.", "values": {"r²SCAN_gap_without_the_coupling_eV": 0.37, "r²SCAN_gap_with_the_coupling_eV": 0.35, "valence_top_at": "near k = (0, 0.04, 0)", "conduction_bottom_at": "Γ", "valence_spin_splitting_meV": 8, "valence_spin_splitting_coefficient_α_eV_Å": 0.12, "conduction_spin_splitting_meV": 0, "conduction_spin_splitting_coefficient_α_eV_Å": 0.07}, "structure": {"cell": {"a": 8.137, "b": 7.531, "c": 6.805}, "sites": [["Ag", "2a", 0, 0.1641, 0], ["Ag", "4b", 0.203, 0.2804, 0.3669], ["Sb", "2a", 0, 0.8039, 0.3981], ["Se", "2a", 0, 0.0964, 0.5783], ["Se", "2a", 0, 0.8192, 0.0285], ["Se", "4b", 0.2454, 0.6238, 0.5025]], "relaxed_in": "r²SCAN+rVV10", "starting_structure": "a guess, made by putting other elements into another crystal's structure, and relaxing or resizing it with learned potentials"}, "ground_state": {"method": "r²SCAN+rVV10", "program": "dft", "energy_above_hull_meV_per_atom": 46, "magnetic_order": "none"}, "notes_on_the_results": {"notes": ["r²SCAN's gap with the coupling, 0.35 eV, is well under HSE06's with spin–orbit coupling, 0.84, which can make the spin splittings many times too large.", "Without the coupling, neither edge is a threefold level that lies clear of the other bands, so no split-off energy is given.", "Spins at the valence edge: the band's two branches lie 8.3 meV apart. The edge lies 0.035 Å⁻¹ from Γ, where time reversal makes them meet, and 1.5 meV higher than the band there. Near Γ they part by 2αk, with a linear coefficient α of 0.12 eV Å along [0 1 0] and next to nothing across it. The spins keep mostly to one axis, along [1 0 0]. Their component along it makes up 96% of their squared length, with each direction of k weighted by its splitting squared. Rashba's pattern makes up 69% of the spins' squared length, with the same weights.", "Spins at the conduction edge: the band's two branches lie within 1 meV of each other. Near Γ they part by 2αk, with a linear coefficient α of 0.07 eV Å along [0 1 0], under 0.05 along [1 0 0], and next to nothing at right angles to both. The spins turn the opposite way to k as k goes round the point, in Dresselhaus's pattern. Their component along any one axis makes up at most 77% of their squared length, with each direction of k weighted by its splitting squared. Rashba's pattern makes up 8% of the spins' squared length, with the same weights.", "The remaining notes are on the crystal's structure and ground state.", "The crystal's relaxation moved far from the starting structure.", "The ground state's band edges weren't searched for again with spin–orbit coupling, so its gap with that may be too wide."]}, "run_times": {"this_property": ["r²SCAN single point, 2 runs (16 atoms): 21 s (24 k-points) and 41 s (96 k-points) on 4 vCPUs (AMD EPYC).", "r²SCAN single point with band energies (16 atoms, 54 k-points, bands at 63 k-points): 28 s on 16 vCPUs (AMD EPYC).", "r²SCAN single point with band energies, 2 runs (16 atoms, 54 k-points): 34 s (bands at 9 k-points) and 35 s (bands at 7 k-points) on 4 vCPUs (AMD EPYC).", "r²SCAN+SOC single point with band energies (16 atoms, 36 k-points, with a search for the band edges over many further k-points): 2.8 min on 16 vCPUs (AMD EPYC).", "Together these used 61 vCPU-minutes."]}}